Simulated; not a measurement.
{"formula": "C17H19NO2", "space_group": "P2_1", "property": "Bader charges", "method": {"name": "r²SCAN+rVV10, with Bader's analysis of the density", "program": "our DFT code", "known_error": "In our tests on over 100 crystals, our DFT code's and VASP's mean charges of an element differed by 0.01 e in the median, and by about 0.3 e at most, in perchlorates, where our DFT code's match a calculation with all the electrons."}, "notes": ["Sites are numbered by element in the order of the structure's list, and are given only where an element's atoms differ by 0.05 e or more.", "A Bader charge is not an oxidation state: in a salt it's usually smaller, and in an alloy it also counts how the atoms share the space.", "Our own script averages the atoms' charges, and gives any maximum of the density on a bond between two like atoms of a non-metal or metalloid to those atoms.", "The remaining notes are on the crystal's structure and ground state.", "In a crystal of molecules, the gap in r²SCAN+rVV10 was typically 35 to 45% narrower than by G₀W₀ in our tests."], "structure": {"cell": {"a": 5.878, "b": 18.05, "c": 6.15, "beta": 95.27}, "sites": [["C", "2a", -0.0055, 0, 0.475], ["C", "2a", 0.0076, 0.0812, 0.1754], ["C", "2a", 0.0142, 0.6619, 0.1507], ["C", "2a", 0.091, 0.7422, 0.503], ["C", "2a", 0.1175, 0.609, 0.0261], ["C", "2a", 0.1338, 0.6882, 0.3417], ["C", "2a", 0.1613, 0.8522, 0.8813], ["C", "2a", 0.2773, 0.7428, 0.6563], ["C", "2a", 0.3199, 0.7838, 0.8661], ["C", "2a", 0.3401, 0.5827, 0.0898], ["C", "2a", 0.3287, 0.9154, 0.9456], ["C", "2a", 0.3541, 0.6581, 0.4063], ["C", "2a", 0.4035, 0.3355, 0.8428], ["C", "2a", 0.4378, 0.3178, 0.0885], ["C", "2a", 0.4289, 0.901, 0.1819], ["C", "2a", 0.4591, 0.6061, 0.2814], ["C", "2a", 0.4696, 0.3956, 0.1865], ["H", "2a", -0.0091, 0.0426, 0.6003], ["H", "2a", 0.0613, 0.2753, 0.4928], ["H", "2a", 0.0375, 0.8442, 1.0008], ["H", "2a", 0.1113, 0.4533, 0.486], ["H", "2a", 0.0671, 0.8633, 0.7234], ["H", "2a", 0.1558, 0.1818, 0.9032], ["H", "2a", 0.1699, 0.9825, 0.4611], ["H", "2a", 0.2273, 0.3527, 0.7967], ["H", "2a", 0.2547, 0.9705, 0.9189], ["H", "2a", 0.2942, 0.7445, 0.9968], ["H", "2a", 0.3017, 0.2843, 0.1475], ["H", "2a", 0.2945, 0.886, 0.2853], ["H", "2a", 0.3205, 0.4311, 0.149], ["H", "2a", 0.4181, 0.5441, -0.015], ["H", "2a", 0.3714, 0.0857, 0.6667], ["H", "2a", 0.4206, 0.1752, 0.3141], ["H", "2a", 0.4397, 0.2877, 0.742], ["H", "2a", 0.4823, 0.4497, 0.7472], ["H", "2a", 0.4842, 0.8953, 0.6371], ["O", "2a", 0.1073, 0.5276, 0.7298], ["O", "2a", 0.1958, 0.1021, 0.2516], ["N", "2a", 0.4344, 0.6916, 0.5962]], "relaxed_in": "r²SCAN+rVV10", "starting_structure": "a measured one from the Crystallography Open Database"}, "values": {"mean_charges_e": {"C": 0.16, "H": 0.05, "O": -1.2, "N": -1.36}, "charges_of_unlike_sites_e": {"C1": 0.43, "C2": 1.59, "C3": -0.04, "C4": -0.04, "C5": -0.02, "C6": -0.03, "C7": 0.0, "C8": 0.38, "C9": 0.04, "C10": -0.03, "C11": 0.03, "C12": 0.43, "C13": 0.0, "C14": 0.02, "C15": -0.01, "C16": -0.01, "C17": -0.02, "H1": 0.06, "H2": 0.06, "H3": 0.01, "H4": 0.04, "H5": 0.0, "H6": 0.07, "H7": 0.06, "H8": -0.01, "H9": 0.0, "H10": 0.04, "H11": 0.0, "H12": -0.01, "H13": 0.01, "H14": 0.08, "H15": 0.08, "H16": 0.51, "H17": 0.01, "H18": 0.01, "H19": 0.0, "O1": -1.15, "O2": -1.26}, "mean_basin_volumes_Å3": {"C": 9.1, "H": 6.4, "O": 16.2, "N": 14.3}}, "ground_state": {"method": "r²SCAN+rVV10", "program": "our DFT code", "energy_above_hull_meV_per_atom": 139, "magnetic_order": "none"}, "run_times": {"this_property": ["Our DFT code, r²SCAN+rVV10 single point with Bader charges (78 atoms, 72 k-points): 44 s on 16 vCPUs (AMD EPYC)."]}}